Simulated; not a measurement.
{"formula": "ZnMnTi2O6", "space_group": "R3", "property": "relaxed structure and formation energy", "method": {"name": "r²SCAN+U (U = 1.7 eV on Mn and 1.4 eV on Ti)", "program": "dft", "known_error": "On oxides and halides with a U in our tests, it missed measured formation enthalpies by 0.03 eV per atom and volumes by 1% on average. Its competing phases and elements may have used any of our builds. Put on one zero, their energies agreed within 0.13 meV per atom in nine of ten, but about one magnetic run in fifty ended in another state."}, "notes": ["A learned potential took the relaxation's first steps, and DFT finished it. No distortion of lower symmetry was looked for, except any that an order of spins or orbitals brings, so the crystal may be unstable against one.", "The hull is built from a list of measured and predicted phases of these elements, in the same method. Most of those were relaxed by a learned potential and then loosely by DFT, which in a few left the potential's cell as it was.", "The energies of the metals with a U, and of O₂, F₂ and Cl₂, each have a shift that is fitted to measured formation enthalpies.", "A label such as Ti1 counts that element's sites, in the structure's order.", "The formation energy is relative to hcp Zn, Mn's fitted energy, Ti's fitted energy and O₂'s fitted energy.", "Our list of phases has no other structure of this formula, so none was compared.", "The relaxed crystal is itself among the listed phases, one from the Materials Project.", "Its gap is called direct or indirect in the zone of the magnetic cell, which is twice as large as the crystal's primitive cell and folds its bands.", "In our tests on oxides of divalent Mn or Ni, the gap in r²SCAN with a U was mostly too narrow, by up to 1.8 eV.", "r²SCAN+U can choose the wrong magnetic order, or give one to a crystal that really has none."], "values": {"formation_energy_eV_per_atom": -2.749, "energy_above_hull_meV_per_atom": 9, "band_gap_eV": 2.46, "gap_is_direct": false, "least_direct_gap_eV": 2.48, "density_g_per_cm3": 4.88, "volume_Å3_per_atom": 10.63, "magnetic_order": "antiferromagnetic", "kind_of_order_is_decided_in_this_method": true, "net_moment_μB_per_formula_unit": 0.0, "dimensions_of_bonding": 3, "is_polar": true, "nearest_neighbours_Å": {"Ti–O": 1.87, "Zn–O": 2.03, "Mn–O": 2.1}, "neighbours": {"Zn": "6 O (3 at 2.03 and 3 at 2.26 Å) [ZnO₆ octahedron, uneven bonds, angles 73 to 104°]", "Mn": "6 O (3 at 2.10 and 3 at 2.26 Å) [MnO₆ octahedron, angles 75 to 104°]", "Ti1": "6 O (3 at 1.87 and 3 at 2.10 Å) [TiO₆ octahedron, uneven bonds, angles 81 to 102°]", "Ti2": "6 O (3 at 1.89 and 3 at 2.07 Å) [TiO₆ octahedron, angles 81 to 102°]", "O1": "2 Ti at 1.89 and 2.10 Å, 1 Zn at 2.03 Å and 1 Mn at 2.26 Å", "O2": "2 Ti at 1.87 and 2.07 Å, 1 Mn at 2.10 Å and 1 Zn at 2.26 Å"}, "shortest_distances_of_other_pairs_Å": {"Mn–Ti": 2.99, "Ti–Ti": 3.0, "Zn–Ti": 3.02, "Zn–Mn": 3.05}, "lowest_mixture_of_other_formulas": [{"formula": "MnTiO3", "space_group": "R-3", "share_of_atoms": 0.5, "formation_energy_eV_per_atom": -2.84, "structure_is_from": "the Materials Project"}, {"formula": "Zn2Ti3O8", "space_group": "P4_332", "share_of_atoms": 0.433, "formation_energy_eV_per_atom": -2.825, "structure_is_from": "the Materials Project"}, {"formula": "ZnO", "space_group": "P6_3mc", "share_of_atoms": 0.067, "formation_energy_eV_per_atom": -1.71, "structure_is_from": "the Materials Project"}], "energy_above_that_mixture_meV_per_atom": 9}, "structure": {"cell": {"a": 5.115, "c": 14.069}, "sites": [["Zn", "3a", 0, 0, 0], ["Mn", "3a", 0, 0, 0.2786], ["Ti", "3a", 0, 0, 0.4914], ["Ti", "3a", 0, 0, 0.7855], ["O", "9b", 0.0153, 0.6481, 0.0602], ["O", "9b", 0.0479, 0.3501, 0.5499]], "relaxed_in": "r²SCAN+U (U = 1.7 eV on Mn and 1.4 eV on Ti)", "before_relaxation": {"source": "a calculated one from the Materials Project", "space_group": "R3", "cell": {"a": 5.158, "c": 14.263}, "sites": [["Zn", "3a", 0, 0, 0], ["Mn", "3a", 0, 0, 0.279], ["Ti", "3a", 0, 0, 0.492], ["Ti", "3a", 0, 0, 0.7846], ["O", "9b", 0.0137, 0.6452, 0.0597], ["O", "9b", 0.0471, 0.3487, 0.5492]]}}, "notes_on_the_results": {"notes": ["Through its 6 O, Zn shares a face with 1 Ti, edges with 3 Mn, and corners with 9 Ti. Through its 6 O, Mn shares a face with 1 Ti, edges with 3 Zn, and corners with 9 Ti. Through its 6 O, Ti1 shares a face with 1 Mn, edges with 3 Ti, and corners with 6 Zn and 3 Mn. Through its 6 O, Ti2 shares a face with 1 Zn, edges with 3 Ti, and corners with 3 Zn and 6 Mn.", "Occupations of the d shells' natural orbitals, out of 1 for each spin, with U = 1.7 eV on Mn and 1.4 eV on Ti: Mn, majority 1.00, 0.99 × 2, 0.98 × 2 and minority 0.09 × 2, 0.03 × 3; Ti1, 0.29 × 2, 0.19, 0.18, 0.17 in both spins; Ti2, 0.29 × 2, 0.18, 0.17 × 2 in both spins."]}, "run_times": {"relaxation_and_ground_state": ["r²SCAN+U single point, 6 runs (spin-polarised): from 8 s (10 atoms, 98 k-points) to 32 s (10 atoms, 432 k-points) on 4 vCPUs, summing to 87 s.", "r²SCAN+U single point, 3 runs (20 atoms, spin-polarised): from 14 s (64 k-points, light settings) to 37 s (216 k-points) on 16 vCPUs (AMD EPYC), summing to 66 s.", "r²SCAN+U relaxation (10 atoms, 98 k-points, spin-polarised, 6 steps): 13 s on 4 vCPUs (Intel Xeon 6975P-C).", "r²SCAN+U single point with band energies, 3 runs (20 atoms, 216 k-points, spin-polarised): from 33 s (bands at 30 k-points) to 62 s (bands at 134 k-points) on 16 vCPUs (AMD EPYC), summing to 2.3 min.", "Together these used 61 vCPU-minutes."]}}